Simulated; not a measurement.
{"material": "amorphous SiO₂/largely crystalline HfO₂ with an oxide layer of 75% Pb and 25% Th", "family": "dipole layers between amorphous silica and largely crystalline hafnia", "design": {"dopant": "Pb", "codopant": "Th", "share": 25}, "added_cations_1e14_per_cm2": {"Pb": 5.44, "Th": 1.81}, "method": "Learned potentials made this structure. NEP89 quenched the two films, and PET-MAD relaxed them, and then, with every mass set to 25 u, melted the middle of the stack at 5000 K, held it at 3200 K for 4.5 ps, cooled it to 1400 K in 9 ps and then to 100 K, and relaxed it. r²SCAN at 500 eV (PAW, Γ point, dipole correction) then relaxed it for up to 12 steps, towards 0.12 eV/Å. Atoms tagged 0 stayed where the potentials put them, and those tagged 2 moved as one body. The undoped stacks' and crystalline oxides' values were calculated beforehand in the DFT code, with the same PAW files. A threshold shift is the vacuum step of a blank, which is the same stack with a layer of HfO₂, less this stack's.", "check_against_measurements": "This method missed its check: for six elements, differences between mean shifts were 0.32 V off, where 0.25 was allowed and predicting no change gives 0.44. That supports a large change's direction, and not its size. The other quantities are unchecked. No measured shift was compared for Pb. No measured shift was compared for Th.", "limits": "There is no silicon channel, gate metal or fixed charge, and the layer was put at the interface by hand. The potentials have no explicit long-range electrostatics. PET-MAD's energies favour large dipoles more than r²SCAN's do, so it probably exaggerates differences between layers. The slab's free faces can set its gap. The melt's height is fixed by an assumed volume for each oxide, which the added thickness mostly repeats.", "note": "This is one small glass. Its step scatters from glass to glass by 0.6 to 1.2 V, depending on the layer, so only the mean of many is a prediction. A state's shares are as the DFT code divides it among the atoms, and another division would give other shares.", "zero_of_the_shifts": "The blank only adds HfO₂ to HfO₂, which should shift nothing, yet its vacuum step lies 0.26 ± 0.05 V from that of the stack with no layer, for an unknown cause. So the zero of these shifts is unsure by about that much, and those from the blank were mostly more negative than the measured ones.", "threshold_shift_of_all_cells_V": {"mean": -0.705, "standard_error": 0.078, "cells": 128, "mean_from_the_stack_with_no_layer": -0.44}, "r2SCAN": {"vacuum_step_hafnia_less_silica_eV": -1.607, "slab_gap_eV": 3.508, "highest_filled_state_shares": {"O": 0.76, "Si": 0.01, "Hf": 0.01, "Pb": 0.21, "Th": 0.01}, "lowest_empty_state_shares": {"O": 0.43, "Si": 0.02, "Hf": 0.2, "Pb": 0.34, "Th": 0.01}, "threshold_shift_V": 0.237, "largest_force_left_eV_per_angstrom": 0.109, "dopants": {"Pb": {"effective_coordination_number": 4.07, "oxygen_bond_angstrom": 2.379, "share_of_its_oxygens_on_Si": 0.53, "share_of_its_oxygens_on_Hf": 0.41}, "Th": {"effective_coordination_number": 6.76, "oxygen_bond_angstrom": 2.399, "share_of_its_oxygens_on_Si": 0.33, "share_of_its_oxygens_on_Hf": 0.58}}, "Si_O_Si_bridges": 42, "oxygens_on_one_Si": 12, "O_O_bonds": 0}, "structure_from_the_learned_potentials": {"cell_angstrom": [10.5, 10.5, 29.0], "elements": "O O Si O O O O Si Si O O Si O O O Si O O Si Si Si O O Si O O O Si O O Si Si O O O O O Si Si O O O Si Si O O Si O O Si O O O O O O O O O Si O Si Si O O O O Si Si O O Si Hf O O O Hf Hf O O O Hf O Hf O Hf Hf O O Hf Hf O O O O Hf O O O O Hf Hf O Hf Hf O O O O O O O O O Hf Hf Hf Hf O O O O O Hf O O Hf O O O O Hf O O O Hf Hf O O O Hf O O O O Pb O O Pb O Pb Th O Pb O Pb O O O O Th Pb", "tags": "100010111010110001101101111100110011101101010001000101011110010100001000112212121111212222222122211212122112112211121222122111111112122211221221111111111111111111", "positions_angstrom": [[9.563, 2.518, 10.466], [0.514, 7.755, 7.849], [7.578, 5.099, 5.888], [5.448, 2.96, 7.242], [8.017, 9.277, 9.589], [6.96, 9.418, 5.67], [9.078, 7.824, 11.566], [8.052, 2.482, 11.106], [2.665, 0.512, 9.396], [1.35, 4.02, 5.303], [4.215, 8.508, 15.237], [0.034, 3.964, 6.288], [1.275, 1.374, 9.499], [5.394, 10.064, 13.112], [3.249, 5.728, 5.533], [6.077, 6.374, 8.141], [7.47, 6.648, 5.314], [9.886, 6.191, 9.644], [10.227, 1.154, 9.873], [3.808, 7.034, 6.298], [5.411, 3.866, 10.928], [7.04, 3.722, 10.823], [5.039, 7.69, 5.469], [1.324, 3.152, 15.509], [2.551, 5.961, 12.327], [7.322, 1.265, 10.327], [4.67, 2.769, 11.826], [5.246, 6.733, 10.988], [6.71, 7.757, 7.574], [0.316, 5.029, 7.479], [6.893, 10.454, 9.499], [2.444, 0.255, 12.57], [4.504, 6.445, 7.672], [2.979, 3.756, 7.374], [8.212, 2.252, 12.692], [2.978, 0.132, 10.97], [10.152, 5.566, 12.318], [4.164, 3.02, 8.199], [10.16, 6.695, 11.178], [9.969, 10.376, 10.893], [4.05, 3.232, 5.051], [1.929, 5.966, 9.41], [5.555, 2.891, 5.635], [8.775, 9.284, 11.011], [9.461, 0.794, 8.482], [3.743, 1.508, 8.607], [9.966, 0.881, 6.952], [5.639, 9.852, 10.355], [0.534, 10.145, 6.639], [2.902, 4.169, 5.783], [2.411, 9.718, 8.379], [6.21, 6.438, 9.726], [6.595, 4.036, 5.123], [5.15, 5.287, 11.692], [0.008, 2.388, 6.675], [7.677, 9.775, 12.119], [5.947, 7.782, 11.997], [1.044, 7.602, 11.122], [2.171, 9.318, 13.312], [0.559, 6.25, 8.49], [9.084, 4.483, 5.722], [6.084, 9.4, 11.854], [1.488, 8.949, 7.293], [4.647, 3.895, 9.484], [8.576, 0.774, 6.142], [6.12, 1.372, 5.46], [6.996, 5.216, 7.423], [7.029, 0.372, 6.396], [2.369, 6.679, 10.868], [2.605, 8.134, 6.407], [6.599, 0.377, 8.021], [6.583, 7.89, 5.95], [4.242, 4.362, 16.533], [0.247, 0.605, 18.518], [6.381, 5.581, 23.941], [1.462, 0.333, 22.135], [1.52, 2.226, 18.296], [2.573, 9.08, 22.417], [0.533, 6.436, 15.82], [9.239, 3.831, 21.937], [6.0, 5.285, 16.119], [1.349, 5.719, 17.503], [6.008, 0.275, 15.589], [9.09, 3.882, 19.728], [3.939, 2.083, 23.906], [1.515, 9.343, 18.384], [10.487, 0.329, 23.522], [3.992, 0.333, 21.941], [9.188, 2.082, 23.897], [2.576, 2.082, 22.426], [7.823, 5.58, 22.414], [9.186, 5.585, 23.893], [6.383, 9.076, 23.942], [0.156, 3.208, 14.368], [1.13, 2.081, 23.949], [5.238, 0.327, 23.526], [3.99, 3.83, 21.942], [1.826, 9.143, 16.397], [7.94, 7.375, 18.168], [6.708, 3.828, 22.134], [3.825, 7.429, 19.806], [5.236, 7.328, 23.52], [7.912, 10.387, 18.234], [5.237, 3.829, 23.527], [7.825, 2.08, 22.419], [5.27, 4.449, 18.434], [10.397, 5.81, 19.014], [1.459, 3.831, 22.136], [3.222, 5.565, 20.325], [5.232, 9.092, 20.276], [9.237, 7.329, 21.93], [6.709, 0.329, 22.132], [7.977, 5.601, 20.303], [5.389, 7.157, 18.561], [4.047, 3.676, 19.841], [10.484, 3.83, 23.525], [6.554, 8.908, 18.797], [2.573, 5.582, 22.42], [1.129, 5.583, 23.943], [9.241, 0.334, 21.935], [1.65, 1.693, 16.153], [3.987, 7.328, 21.936], [6.382, 2.077, 23.946], [4.197, 0.359, 19.783], [5.28, 2.037, 19.693], [5.208, 10.248, 18.032], [9.173, 0.2, 19.707], [2.742, 2.087, 20.207], [2.801, 0.487, 18.221], [2.216, 7.38, 18.507], [4.534, 2.398, 16.325], [10.484, 7.33, 23.517], [7.977, 9.005, 20.332], [1.456, 7.331, 22.125], [3.939, 9.078, 23.892], [7.823, 9.079, 22.412], [6.799, 5.622, 17.88], [2.701, 9.213, 20.19], [6.707, 7.33, 22.124], [1.131, 9.077, 23.942], [9.222, 7.222, 19.763], [9.188, 9.081, 23.887], [3.938, 5.583, 23.897], [0.338, 3.125, 19.519], [3.818, 7.347, 10.538], [2.404, 3.555, 12.491], [8.307, 2.038, 20.196], [0.697, 3.835, 16.871], [9.851, 1.063, 13.756], [2.83, 3.915, 18.146], [5.744, 1.855, 13.69], [3.669, 0.251, 15.905], [8.14, 4.171, 18.006], [6.371, 8.768, 14.837], [10.379, 8.844, 19.478], [9.416, 5.177, 14.346], [3.074, 6.02, 16.374], [1.12, 1.211, 12.487], [3.378, 1.096, 13.662], [2.669, 3.866, 14.926], [2.346, 7.532, 14.676], [6.618, 1.726, 17.471]]}, "structure_after_r2SCAN": {"cell_angstrom": [10.5, 10.5, 29.0], "elements": "O O Si O O O O Si Si O O Si O O O Si O O Si Si Si O O Si O O O Si O O Si Si O O O O O Si Si O O O Si Si O O Si O O Si O O O O O O O O O Si O Si Si O O O O Si Si O O Si Hf O O O Hf Hf O O O Hf O Hf O Hf Hf O O Hf Hf O O O O Hf O O O O Hf Hf O Hf Hf O O O O O O O O O Hf Hf Hf Hf O O O O O Hf O O Hf O O O O Hf O O O Hf Hf O O O Hf O O O O Pb O O Pb O Pb Th O Pb O Pb O O O O Th Pb", "tags": "100010111010110001101101111100110011101101010001000101011110010100001000112212121111212222222122211212122112112211121222122111111112122211221221111111111111111111", "positions_angstrom": [[9.502, 2.523, 10.448], [0.514, 7.755, 7.849], [7.578, 5.099, 5.888], [5.448, 2.96, 7.242], [8.003, 9.254, 9.566], [6.96, 9.418, 5.67], [9.084, 7.851, 11.573], [7.975, 2.466, 11.066], [2.641, 0.525, 9.36], [1.35, 4.02, 5.303], [3.822, 8.346, 15.056], [0.034, 3.964, 6.288], [1.253, 1.393, 9.466], [5.227, 10.0, 12.996], [3.249, 5.728, 5.533], [6.077, 6.374, 8.141], [7.47, 6.648, 5.314], [9.879, 6.204, 9.634], [10.207, 1.172, 9.876], [3.808, 7.034, 6.298], [5.364, 3.842, 10.909], [6.99, 3.72, 10.765], [5.039, 7.69, 5.469], [0.908, 3.072, 15.197], [2.501, 6.002, 12.314], [7.26, 1.242, 10.297], [4.602, 2.73, 11.758], [5.233, 6.694, 10.976], [6.71, 7.757, 7.574], [0.316, 5.029, 7.479], [6.866, 10.419, 9.484], [2.308, 0.291, 12.453], [4.504, 6.445, 7.672], [2.979, 3.756, 7.374], [8.076, 2.216, 12.643], [2.93, 0.109, 10.916], [10.179, 5.637, 12.32], [4.164, 3.02, 8.199], [10.159, 6.73, 11.154], [9.91, 10.392, 10.892], [4.05, 3.232, 5.051], [1.923, 5.961, 9.409], [5.555, 2.891, 5.635], [8.728, 9.286, 11.0], [9.461, 0.794, 8.482], [3.743, 1.508, 8.607], [9.966, 0.881, 6.952], [5.604, 9.782, 10.291], [0.534, 10.145, 6.639], [2.902, 4.169, 5.783], [2.411, 9.718, 8.379], [6.207, 6.411, 9.723], [6.595, 4.036, 5.123], [5.109, 5.259, 11.687], [0.008, 2.388, 6.675], [7.598, 9.76, 12.085], [5.95, 7.733, 11.98], [1.044, 7.641, 11.075], [1.949, 9.428, 13.263], [0.559, 6.25, 8.49], [9.084, 4.483, 5.722], [6.02, 9.354, 11.803], [1.488, 8.949, 7.293], [4.609, 3.924, 9.464], [8.576, 0.774, 6.142], [6.12, 1.372, 5.46], [6.996, 5.216, 7.423], [7.029, 0.372, 6.396], [2.36, 6.698, 10.846], [2.605, 8.134, 6.407], [6.599, 0.377, 8.021], [6.583, 7.89, 5.95], [3.738, 4.25, 16.267], [-0.348, 0.503, 18.159], [5.741, 5.472, 23.604], [0.822, 0.224, 21.798], [0.943, 2.105, 17.962], [1.933, 8.971, 22.08], [0.031, 6.309, 15.539], [8.599, 3.723, 21.599], [5.456, 5.193, 15.833], [0.804, 5.597, 17.229], [5.57, 0.166, 15.453], [8.491, 3.774, 19.391], [3.299, 1.974, 23.568], [0.918, 9.246, 18.052], [9.847, 0.221, 23.185], [3.352, 0.225, 21.604], [8.548, 1.974, 23.559], [1.936, 1.974, 22.088], [7.183, 5.472, 22.076], [8.546, 5.477, 23.555], [5.743, 8.967, 23.604], [-0.184, 3.162, 14.014], [0.49, 1.972, 23.612], [4.598, 0.219, 23.189], [3.35, 3.721, 21.604], [1.336, 9.012, 16.102], [7.36, 7.291, 17.843], [6.069, 3.72, 21.797], [3.211, 7.316, 19.475], [4.596, 7.219, 23.182], [7.327, 10.246, 17.914], [4.597, 3.72, 23.19], [7.185, 1.971, 22.081], [4.741, 4.361, 18.192], [9.807, 5.711, 18.709], [0.82, 3.722, 21.798], [2.588, 5.458, 19.985], [4.616, 8.974, 19.985], [8.597, 7.221, 21.592], [6.069, 0.221, 21.794], [7.347, 5.499, 19.949], [4.796, 7.049, 18.259], [3.45, 3.568, 19.523], [9.844, 3.722, 23.187], [5.938, 8.792, 18.501], [1.933, 5.474, 22.082], [0.489, 5.475, 23.606], [8.601, 0.226, 21.597], [1.184, 1.588, 15.799], [3.347, 7.22, 21.598], [5.742, 1.968, 23.608], [3.58, 0.246, 19.477], [4.665, 1.92, 19.417], [4.612, 10.147, 17.764], [8.578, 0.08, 19.359], [2.115, 1.978, 19.874], [2.214, 0.368, 17.897], [1.603, 7.284, 18.207], [4.052, 2.29, 16.128], [9.844, 7.222, 23.179], [7.365, 8.897, 20.012], [0.816, 7.222, 21.787], [3.299, 8.97, 23.554], [7.183, 8.971, 22.074], [6.253, 5.531, 17.587], [2.079, 9.111, 19.866], [6.067, 7.221, 21.787], [0.491, 8.969, 23.604], [8.626, 7.12, 19.432], [8.548, 8.973, 23.549], [3.298, 5.475, 23.559], [-0.266, 3.035, 19.134], [3.818, 7.341, 10.525], [2.255, 3.51, 12.279], [7.701, 1.929, 19.843], [0.191, 3.716, 16.53], [9.713, 0.947, 13.578], [2.28, 3.789, 17.834], [5.579, 1.78, 13.652], [3.228, 0.103, 15.65], [7.593, 4.074, 17.652], [5.99, 8.636, 14.766], [9.769, 8.746, 19.144], [9.013, 5.056, 14.09], [2.55, 5.918, 16.155], [1.021, 1.294, 12.315], [3.245, 1.15, 13.509], [2.275, 3.79, 14.677], [1.932, 7.401, 14.444], [6.077, 1.677, 17.282]]}, "run_times": ["melt and quench of 2 cells with the learned potential PET-MAD, 64 runs (162 atoms): 2,107 to 6,017 s each on 4 vCPUs (AMD EPYC, Intel Xeon).", "r²SCAN relaxation, 128 runs (162 atoms): 150 to 1,161 s each on 16 vCPUs (AMD EPYC, Intel Xeon).", "HSE06 single point, 4 runs (162 atoms): 513 to 1,019 s each on 16 vCPUs (AMD EPYC, Intel Xeon)."]}